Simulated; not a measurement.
{"property": "migration barrier of a dopant or an impurity", "host": "CdTe", "host_structure": "zinc-blende", "guest": "Cr", "defect": "interstitial Cr", "charge": 1, "unpaired_electrons": 5, "choice_of_charge": "A rough first look in r²SCAN tried the charges +3, +2, +1 and 0. This one was taken as the lowest of those over part of the gap. It needn't be the stable one at a given Fermi level.", "definition": "The highest point of the lowest path that was found on which the guest can travel without end in at least one direction, counted from the defect's lowest form (a form is a relaxed local minimum), at a fixed charge and spin. As for diffusion in equilibrium, the path needn't pass through that form, though a guest that starts there has to get out of it first. The guest may take a host atom's site while that atom stays beside it (within 3.3 Å for the lowest form, unless the path has a lower one, and about 4.7 Å on the way, or 0.3 Å more in the larger cell). It leaves out the energy to form the defect, and any trapping at others.", "method": "Plane-wave PAW DFT in our DFT code, on the host's r²SCAN lattice, with the supercell fixed and all atoms free. Forms were relaxed from many starts and joined by climbing-image elastic bands, in r²SCAN at 420 eV, in 64 sites with 2×2×2 k-points. The search then went on from its low forms and hops in 128 sites with one mean-value k-point. In all it took 45 relaxations and 9 bands in r²SCAN. r²SCAN's barrier is from single points on the deciding structures, at 520 eV with 2×2×2 k-points. HSE06's adds to each of those the change from r²SCAN to HSE06 in the 64-site cell, where both relaxed the forms and the bands. HSE06 had no search of its own. The number of unpaired electrons was held, and a path on which it changes could be lower. A charged cell has a uniform background, and no correction, which would nearly cancel in a barrier. There is no zero-point, thermal, spin–orbit or added dispersion term.", "known_errors": "Against measured barriers of interstitials, r²SCAN missed 13 in covalent semiconductors, mostly silicon, by 0.11 eV on average (at worst 0.75 too low); 5 of H, Li and He in TiO₂, SnO₂ and In₂O₃ by 0.42 eV on average (at worst 1.15 too low); and 10 loosely measured ones, most in nitrides, by 0.43 eV on average (at worst 1.15 too low). HSE06 did about as well. None was of a halogen or in HfO₂, ZrO₂ or Al₂O₃, and a measured barrier can include trapping or be along a harder direction. The search can miss a lower form or path. A second one, with other random starts and twice the effort, moved 3 of 97 barriers by over 0.1 eV. VASP, on the same structures, came within 0.02 eV of 18 r²SCAN barriers of closed-shell defects in hosts with a gap, on average, and 0.11 at worst.", "doubts": ["Some of these results are doubtful; see the notes after them."], "migration_barrier_eV": {"r2SCAN": 0.25, "HSE06": 0.24}, "r2SCAN_barrier_is_for_travel": "in all three dimensions", "directions": {"about": "These are r²SCAN's as relaxed, and those by extent count from form A. Directions and planes are in the conventional cell, and stand for their equivalents, which together may span more dimensions than one path does. All but the lowest had a lighter search, and so are upper bounds.", "r2SCAN_barriers_by_extent_of_travel_eV": {"in all three dimensions": 0.25}}, "path": {"about": "Structures and energies here are r²SCAN's as relaxed, before the final single points, and energies count from form A. A letter stands for all of a form's copies by symmetry, and a hop may be taken either way. Up to five of the lowest forms are listed, with those on the path. Other atoms than those named may lie well off their sites.", "forms": {"A": {"r2SCAN_energy_eV": 0.0, "is": "Cr between the sites. Nearest to the guest are 4 Te at 2.86 to 2.87 Å and 6 Cd at 3.34 to 3.36 Å."}}, "hops": [{"hop": 1, "between": ["A", "A"], "largest_moves": "Cr by 4.6 Å", "r2SCAN_energies_along_it_eV": [0.0, 0.14, 0.24, 0.25, 0.21, 0.14, 0.0], "is_the_highest": true}], "a_sequence_of_hops_that_repeats": [1], "at_the_highest_saddle": "Nearest to the guest are 4 Cd at 2.99 to 3.07 Å and 6 Te at 3.11 to 3.37 Å."}, "r2SCAN_as_relaxed_by_sites_in_the_supercell_eV": {"64": 0.24, "128": 0.25, "64, for the larger cell's form and saddle": 0.24}, "structures": {"about": "The cells are the host's r²SCAN ones. The atoms are those within 4.5 Å of the guest, in Å from it, as r²SCAN relaxed them. The saddle needn't lie beside the lowest form.", "space_group": "F-43m (216)", "conventional_cell_ang": [[6.557, 0.0, 0.0], [0.0, 6.557, 0.0], [0.0, 0.0, 6.557]], "supercell_ang": [[0.0, 13.115, 13.115], [13.115, 0.0, 13.115], [13.115, 13.115, 0.0]], "lowest_form": ["Cr 0.00 0.00 0.00", "Te -1.64 -1.65 1.66", "Te -1.65 1.66 -1.65", "Te 1.66 -1.64 -1.65", "Te 1.66 1.66 1.66", "Cd -3.34 -0.01 0.01", "Cd 0.02 -3.34 -0.01", "Cd 0.00 0.01 -3.34", "Cd 0.01 0.01 3.35", "Cd 0.02 3.36 0.00", "Cd 3.36 0.00 0.01"], "highest_saddle": ["Cr 0.00 0.00 0.00", "Cd 1.78 1.74 -1.64", "Cd -1.75 -1.79 -1.64", "Cd -1.71 1.70 1.86", "Cd 1.73 -1.74 1.85", "Te 0.01 -0.02 -3.11", "Te 0.02 3.20 0.11", "Te -3.21 -0.03 0.11", "Te 3.24 -0.01 0.11", "Te 0.00 -3.25 0.11", "Te 0.01 -0.02 3.37"]}, "notes_on_the_results": {"doubts": ["The lowest form's or the saddle's largest moves, in the smaller cell and then in HSE06, add up to over 0.8 Å, so HSE06's value is less sure."]}, "warnings_in_any_run_including_those_set_aside": {"cutoff_below_recommended": "The cutoff of 420 eV is below the recommended 500 eV.", "unstable_start": "The SCF energy dropped by 0.159 eV from the starting state, which is more than expected.", "barrier_in_doubt": "The path is highest at an end point, so it has no barrier, to the accuracy of force_tolerance."}, "run_times": ["a first look at one charge, with several r²SCAN relaxations side by side, in our DFT code (65 atoms): 4,692 s on 16 vCPUs (AMD EPYC).", "a stretch of the search, which is many r²SCAN relaxations and elastic bands, in our DFT code, 3 runs (65 to 129 atoms): 3,749 to 6,146 s each on 32 vCPUs (AMD EPYC).", "r²SCAN single point, in our DFT code, 2 runs (65 atoms): 225 to 232 s each on 16 vCPUs (AMD EPYC).", "r²SCAN single point, at the higher cutoff and on the finer mesh, in our DFT code, 2 runs (129 atoms): 831 to 938 s each on 16 vCPUs (AMD EPYC).", "relaxations in r²SCAN and then in HSE06, in our DFT code (65 atoms): 794 s on 32 vCPUs (AMD EPYC).", "elastic bands in r²SCAN and then in HSE06, with their ends' relaxations, in our DFT code (65 atoms): 5,202 s on 32 vCPUs (Intel Xeon).", "HSE06 single point, in our DFT code (65 atoms): 1,599 s on 16 vCPUs (AMD EPYC)."]}